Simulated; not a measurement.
{"material": "amorphous Mg₀.₅Nd₀.₅O₀.₉₁N₀.₂₃ on GaSb", "family": "amorphous insulators on silicon, germanium and other cubic channels", "design": {"channel": "GaSb", "host": "Mg", "guest": "Nd", "share": 0.5, "nitrogen": 0.2}, "what": "one periodic stack of amorphous Mg₀.₅Nd₀.₅O₀.₉₁N₀.₂₃ and GaSb(001), with two interfaces", "formula": "Ga48Mg39Nd39N21O78Sb40", "method": "A stack is periodic, with two abrupt interfaces on GaSb(001), and has no native oxide, interlayer, hydrogen or fixed charge. Both of the channel's faces end in Ga. The insulator has just enough extra anions to take the electrons of the faces' cut bonds. The insulator was melted and quenched between the faces by the learned potential PET-MAD, with every mass set to 25 u, under restraints that keep the channel whole, its back bonds free of anions, the anions apart and the film unpolarised. Then r²SCAN relaxed it for up to about eight steps at one k-point, with the channel's inner planes held, and lined up the two sides by the potentials at their atoms. The insulator's edges are medians over 6 cells of the glass alone, which PET-MAD quenched and r²SCAN relaxed. They are from PBE0 with 1/ε∞ of exact exchange, in one snapshot of PET-MAD's zero-point and 300 K vibrations. The channel's edges are HSE06's at r²SCAN's lattice, with the valence edge raised as spin–orbit coupling raises r²SCAN's. The code is our DFT code, but for the channel's lattice and spin–orbit shift and the glass's ε∞, which are VASP's.", "check_against_measurements": {"summary": "This method failed its check, against internal photoemission from one group on 12 channels and photoemission from seven groups on silicon. Between channels, a change in the insulator's conduction edge over the channel's valence edge was 0.68 eV off (root mean square), where 0.5 was allowed and predicting no change gives 0.70. A change of insulator was 0.69 eV off for electrons, against 0.64, and 0.87 for holes, against 0.92. Without silica, both were about twice as far off as predicting no change. Against internal photoemission, the conduction edges of insulators other than silica lay 0.5 eV too low on silicon, on average, and 0.5 eV too high on germanium. Barriers for holes were 0.7 eV too high on average, and Al₂O₃'s and HfO₂'s on silicon 0.9 to 2.3 eV too high. Nine of the alloy channels weren't compared, SiGe among them. The channel's gap, which the barrier for electrons subtracts, is unchecked, as are the density, the permittivity and the bonds.", "properties": {}}, "known_limit": "Where our DFT code holds a lanthanide's 4f shell in the core, it uses pslibrary's PAW files with an added f projector. That projector was set by agreement with VASP, so a repeat in VASP isn't wholly independent.", "caveats": ["The potential feels no long-range field, and it sets where the ions near the interface end up, and so the interface's dipole. Melting eight pairs again in r²SCAN moved their mean barriers by up to 0.7 eV, and the standard errors leave that out.", "A stack has a gap if r²SCAN gives it over 0.3 eV at its one k-point. The others are averaged in, and the mean is unsound if they are the majority.", "The learned potential treated Nd as La. DFT has Nd with its 4f shell in the core, so the edges leave out any 4f levels.", "By our own rule, a cell is partly crystallised if its cations' strongest Bragg peak is over half a perfect crystal's. Glassy ones have 0.15 to 0.4 of it, and some lie between.", "The hybrid's gaps of these glasses can miss those of real films by about 2 eV either way. Silica's is 9.9 eV against a measured 8.9 (Afanas'ev and Stesmans, 2000)."], "this_stack": {"electron_barrier_ev": 1.668, "hole_barrier_ev": 1.28, "r2scan_gap_at_one_k_point_ev": 0.923}, "mean_of_all_stacks": {"electron_barrier_ev": 1.509, "hole_barrier_ev": 1.439, "percent_with_a_gap": 60.0}, "partly_crystallised": false, "strongest_bragg_peak_of_the_cations": 0.14, "mean_atom_of_the_channel_faces": {"bonds_to_insulator_anions": 1.812, "bonds_to_insulator_cations": 0.188, "bonds_along_the_face": 0.0, "share_with_under_four_bonds": 0.375}, "largest_force_left_ev_angstrom": 0.069, "quench_ps": 13.8, "structure_from_learned_potential": {"lattice_angstrom": [[12.272, 0.0, 0.0], [0.0, 12.272, 0.0], [0.0, 0.0, 35.657]], "sites_fractional": [["Ga", 0.0132, 0.0552, 0.4463], ["Ga", 0.208, 0.2311, 0.4303], ["Ga", 0.9599, 0.4532, 0.4356], ["Ga", 0.2939, 0.7816, 0.4338], ["Ga", 0.4691, 0.953, 0.4148], ["Ga", 0.7957, 0.2791, 0.423], ["Ga", 0.5571, 0.5159, 0.435], ["Ga", 0.7511, 0.6886, 0.4422], ["Sb", 0.1102, 0.3684, 0.3829], ["Sb", 0.3667, 0.1252, 0.3891], ["Sb", 0.1264, 0.8826, 0.3969], ["Sb", 0.3891, 0.6197, 0.3893], ["Sb", 0.6326, 0.372, 0.3866], ["Sb", 0.8837, 0.1163, 0.3876], ["Sb", 0.6447, 0.8615, 0.3886], ["Sb", 0.8807, 0.6121, 0.3902], ["Ga", 0.9928, 0.2426, 0.3413], ["Ga", 0.2446, 0.9947, 0.346], ["Ga", 0.0086, 0.7557, 0.3483], ["Ga", 0.2509, 0.5011, 0.3448], ["Ga", 0.4963, 0.2468, 0.3451], ["Ga", 0.7481, 0.9984, 0.3442], ["Ga", 0.5055, 0.7514, 0.3447], ["Ga", 0.7518, 0.5016, 0.3437], ["Sb", 0.125, 0.125, 0.3011], ["Sb", 0.375, 0.375, 0.3011], ["Sb", 0.125, 0.625, 0.3011], ["Sb", 0.375, 0.875, 0.3011], ["Sb", 0.625, 0.125, 0.3011], ["Sb", 0.875, 0.375, 0.3011], ["Sb", 0.625, 0.625, 0.3011], ["Sb", 0.875, 0.875, 0.3011], ["Ga", 0.0, 0.0, 0.2581], ["Ga", 0.25, 0.25, 0.2581], ["Ga", 0.0, 0.5, 0.2581], ["Ga", 0.25, 0.75, 0.2581], ["Ga", 0.5, 0.0, 0.2581], ["Ga", 0.75, 0.25, 0.2581], ["Ga", 0.5, 0.5, 0.2581], ["Ga", 0.75, 0.75, 0.2581], ["Sb", 0.125, 0.375, 0.2151], ["Sb", 0.375, 0.125, 0.2151], ["Sb", 0.125, 0.875, 0.2151], ["Sb", 0.375, 0.625, 0.2151], ["Sb", 0.625, 0.375, 0.2151], ["Sb", 0.875, 0.125, 0.2151], ["Sb", 0.625, 0.875, 0.2151], ["Sb", 0.875, 0.625, 0.2151], ["Ga", 0.0, 0.25, 0.1721], ["Ga", 0.25, 0.0, 0.1721], ["Ga", 0.0, 0.75, 0.1721], ["Ga", 0.25, 0.5, 0.1721], ["Ga", 0.5, 0.25, 0.1721], ["Ga", 0.75, 0.0, 0.1721], ["Ga", 0.5, 0.75, 0.1721], ["Ga", 0.75, 0.5, 0.1721], ["Sb", 0.125, 0.125, 0.1291], ["Sb", 0.375, 0.375, 0.1291], ["Sb", 0.125, 0.625, 0.1291], ["Sb", 0.375, 0.875, 0.1291], ["Sb", 0.625, 0.125, 0.1291], ["Sb", 0.875, 0.375, 0.1291], ["Sb", 0.625, 0.625, 0.1291], ["Sb", 0.875, 0.875, 0.1291], ["Ga", 0.9992, 0.0026, 0.0856], ["Ga", 0.2512, 0.2462, 0.0854], ["Ga", 0.9993, 0.5004, 0.0855], ["Ga", 0.254, 0.7458, 0.0852], ["Ga", 0.4969, 0.0036, 0.0882], ["Ga", 0.7509, 0.2481, 0.0864], ["Ga", 0.4985, 0.5022, 0.0854], ["Ga", 0.7505, 0.7477, 0.0844], ["Sb", 0.1087, 0.3599, 0.0415], ["Sb", 0.3931, 0.1352, 0.043], ["Sb", 0.133, 0.8819, 0.0449], ["Sb", 0.3826, 0.6282, 0.0382], ["Sb", 0.6282, 0.3758, 0.0448], ["Sb", 0.8646, 0.1202, 0.0401], ["Sb", 0.6153, 0.8833, 0.0432], ["Sb", 0.8785, 0.6258, 0.0399], ["Ga", 0.9405, 0.2759, 0.9957], ["Ga", 0.2803, 0.9922, 0.0052], ["Ga", 0.0159, 0.7572, 0.0015], ["Ga", 0.2497, 0.4768, 0.0044], ["Ga", 0.5401, 0.2419, 0.9952], ["Ga", 0.7022, 0.0324, 0.9977], ["Ga", 0.4843, 0.8175, 0.9887], ["Ga", 0.7519, 0.4869, 0.9987], ["O", 0.8558, 0.9066, 0.8175], ["Nd", 0.4433, 0.1227, 0.7456], ["Mg", 0.6138, 0.5618, 0.7819], ["O", 0.7236, 0.5093, 0.5345], ["Mg", 0.7568, 0.283, 0.5855], ["O", 0.0971, 0.6765, 0.9673], ["O", 0.4358, 0.3623, 0.8524], ["Mg", 0.4835, 0.0033, 0.4999], ["Mg", 0.4594, 0.9366, 0.8265], ["O", 0.9073, 0.4119, 0.7203], ["O", 0.1822, 0.9787, 0.6648], ["Mg", 0.1331, 0.0334, 0.7167], ["Nd", 0.4951, 0.4312, 0.6305], ["Nd", 0.9384, 0.0728, 0.5408], ["O", 0.8354, 0.7544, 0.4799], ["N", 0.6171, 0.6383, 0.4593], ["O", 0.1097, 0.5303, 0.5578], ["O", 0.0834, 0.7981, 0.8246], ["O", 0.5424, 0.8198, 0.6879], ["Mg", 0.8921, 0.9483, 0.6988], ["Nd", 0.0224, 0.4968, 0.9435], ["O", 0.8508, 0.3879, 0.9751], ["Nd", 0.7211, 0.7675, 0.6683], ["O", 0.4866, 0.9416, 0.6065], ["O", 0.6643, 0.5607, 0.9658], ["O", 0.8452, 0.6027, 0.6571], ["Mg", 0.7541, 0.0806, 0.7317], ["Mg", 0.5394, 0.4655, 0.9427], ["Nd", 0.0279, 0.5401, 0.6208], ["O", 0.3129, 0.5356, 0.6138], ["Nd", 0.9081, 0.0042, 0.9333], ["Nd", 0.6023, 0.8617, 0.5638], ["O", 0.4537, 0.5394, 0.7742], ["O", 0.384, 0.5566, 0.6987], ["O", 0.0542, 0.2434, 0.541], ["Mg", 0.0273, 0.5241, 0.7258], ["O", 0.4772, 0.4229, 0.5638], ["Nd", 0.1884, 0.2734, 0.7603], ["O", 0.3444, 0.3579, 0.6707], ["Mg", 0.1292, 0.174, 0.9435], ["O", 0.9403, 0.8316, 0.9654], ["O", 0.6547, 0.4215, 0.7575], ["O", 0.7156, 0.7353, 0.8873], ["Nd", 0.7277, 0.0821, 0.8327], ["O", 0.5471, 0.0458, 0.8526], ["O", 0.129, 0.4574, 0.7642], ["Nd", 0.6279, 0.1654, 0.6594], ["O", 0.2652, 0.1015, 0.5951], ["O", 0.4253, 0.5663, 0.919], ["Mg", 0.6913, 0.0996, 0.5487], ["Mg", 0.9845, 0.8242, 0.4826], ["N", 0.8236, 0.1219, 0.6817], ["Nd", 0.5904, 0.9975, 0.9173], ["N", 0.0529, 0.9573, 0.568], ["N", 0.4794, 0.9521, 0.7703], ["Nd", 0.2578, 0.4159, 0.5679], ["O", 0.3456, 0.9754, 0.5265], ["O", 0.369, 0.318, 0.7687], ["Nd", 0.3942, 0.9282, 0.661], ["Mg", 0.1219, 0.0271, 0.6141], ["Mg", 0.7145, 0.3795, 0.5006], ["O", 0.2084, 0.2163, 0.8225], ["Mg", 0.8399, 0.7895, 0.8582], ["O", 0.7118, 0.644, 0.7438], ["Nd", 0.2831, 0.68, 0.951], ["N", 0.7642, 0.0897, 0.898], ["O", 0.8697, 0.6584, 0.8267], ["O", 0.6268, 0.5437, 0.8368], ["O", 0.3009, 0.992, 0.8442], ["Nd", 0.9485, 0.2581, 0.6791], ["O", 0.6183, 0.9208, 0.4916], ["O", 0.1346, 0.3624, 0.62], ["N", 0.241, 0.2414, 0.9038], ["O", 0.7567, 0.8974, 0.7264], ["N", 0.2522, 0.7698, 0.7693], ["N", 0.5996, 0.5802, 0.6513], ["Nd", 0.8069, 0.3296, 0.785], ["Nd", 0.252, 0.2048, 0.6546], ["O", 0.4943, 0.7515, 0.5244], ["Nd", 0.479, 0.4071, 0.725], ["Mg", 0.3811, 0.443, 0.8096], ["Nd", 0.934, 0.5765, 0.5192], ["O", 0.3473, 0.8787, 0.9763], ["N", 0.8744, 0.8882, 0.6464], ["Mg", 0.5291, 0.2616, 0.5552], ["Mg", 0.1282, 0.8138, 0.5629], ["N", 0.9308, 0.9792, 0.481], ["Nd", 0.2763, 0.5991, 0.7507], ["Mg", 0.3433, 0.8123, 0.5143], ["O", 0.4178, 0.0835, 0.9156], ["Mg", 0.5942, 0.3887, 0.8537], ["O", 0.2673, 0.7435, 0.5565], ["Mg", 0.0059, 0.9218, 0.8455], ["Mg", 0.593, 0.9111, 0.7317], ["O", 0.7756, 0.9503, 0.5456], ["N", 0.11, 0.1642, 0.4646], ["O", 0.7116, 0.7497, 0.5984], ["Nd", 0.5394, 0.6744, 0.8815], ["Mg", 0.1966, 0.0544, 0.8074], ["O", 0.0843, 0.0617, 0.9051], ["Mg", 0.2735, 0.6909, 0.6081], ["O", 0.3624, 0.2491, 0.5328], ["Nd", 0.0751, 0.2245, 0.8649], ["Nd", 0.9007, 0.8173, 0.5896], ["O", 0.9786, 0.2228, 0.9487], ["Nd", 0.7413, 0.2597, 0.9232], ["O", 0.2394, 0.0888, 0.9676], ["O", 0.535, 0.0867, 0.5459], ["Mg", 0.7771, 0.9102, 0.4908], ["O", 0.7912, 0.1281, 0.5909], ["O", 0.2549, 0.7062, 0.4774], ["O", 0.692, 0.2561, 0.5335], ["Mg", 0.3267, 0.9074, 0.7596], ["Nd", 0.2586, 0.7516, 0.8376], ["O", 0.1145, 0.1991, 0.704], ["Mg", 0.5469, 0.7881, 0.4723], ["N", 0.909, 0.6219, 0.9171], ["O", 0.4622, 0.3208, 0.959], ["O", 0.6047, 0.0725, 0.7163], ["Mg", 0.0168, 0.2832, 0.5934], ["O", 0.903, 0.6228, 0.5793], ["Nd", 0.2538, 0.9717, 0.9099], ["Mg", 0.4616, 0.6776, 0.6735], ["Mg", 0.0211, 0.7542, 0.9211], ["Mg", 0.1913, 0.6371, 0.5244], ["Nd", 0.7386, 0.4971, 0.7007], ["Mg", 0.0912, 0.8047, 0.7692], ["O", 0.738, 0.9341, 0.959], ["Nd", 0.7643, 0.7323, 0.9505], ["O", 0.4386, 0.8013, 0.8544], ["Nd", 0.2206, 0.1255, 0.527], ["Nd", 0.0512, 0.5455, 0.8198], ["Nd", 0.3852, 0.1764, 0.8578], ["O", 0.0125, 0.6603, 0.7563], ["O", 0.0977, 0.7316, 0.6129], ["O", 0.263, 0.5502, 0.8274], ["Mg", 0.4039, 0.0383, 0.5747], ["N", 0.4091, 0.8721, 0.4538], ["O", 0.6109, 0.3389, 0.6821], ["N", 0.0544, 0.4725, 0.4772], ["O", 0.4143, 0.1254, 0.6772], ["N", 0.3095, 0.76, 0.6583], ["O", 0.316, 0.5023, 0.5101], ["O", 0.093, 0.4418, 0.8838], ["O", 0.2912, 0.3339, 0.4553], ["O", 0.7051, 0.2777, 0.8411], ["O", 0.881, 0.3706, 0.6077], ["Nd", 0.8022, 0.536, 0.8693], ["N", 0.6336, 0.1452, 0.9697], ["Mg", 0.9408, 0.0224, 0.7812], ["O", 0.647, 0.413, 0.9048], ["O", 0.9422, 0.866, 0.8909], ["Nd", 0.2813, 0.4347, 0.8946], ["Mg", 0.0247, 0.3047, 0.49], ["Nd", 0.7418, 0.5556, 0.6016], ["O", 0.9235, 0.4177, 0.8282], ["Mg", 0.3953, 0.3585, 0.4942], ["N", 0.2225, 0.4947, 0.955], ["O", 0.049, 0.7321, 0.5207], ["O", 0.1946, 0.7827, 0.9051], ["N", 0.0128, 0.9241, 0.7376], ["Mg", 0.3545, 0.2016, 0.9458], ["Nd", 0.5309, 0.5629, 0.5246], ["O", 0.0437, 0.0606, 0.8227], ["O", 0.5408, 0.4213, 0.4788], ["Nd", 0.8472, 0.758, 0.769], ["Nd", 0.1296, 0.787, 0.6743], ["Mg", 0.2651, 0.4999, 0.6651], ["O", 0.5428, 0.7937, 0.9427], ["N", 0.2571, 0.0643, 0.7541], ["O", 0.6032, 0.2799, 0.6058], ["Nd", 0.2257, 0.5102, 0.452], ["N", 0.8242, 0.1434, 0.7774], ["O", 0.1256, 0.5654, 0.683], ["Mg", 0.8729, 0.0578, 0.6314], ["O", 0.0139, 0.147, 0.6238], ["N", 0.8573, 0.3531, 0.4632]]}, "structure_after_r2scan": {"lattice_angstrom": [[12.272, 0.0, 0.0], [0.0, 12.272, 0.0], [0.0, 0.0, 35.657]], "sites_fractional": [["Ga", 0.0108, 0.0674, 0.4479], ["Ga", 0.2108, 0.2406, 0.4326], ["Ga", 0.9595, 0.4621, 0.4365], ["Ga", 0.2899, 0.7836, 0.4334], ["Ga", 0.4656, 0.9562, 0.4164], ["Ga", 0.7948, 0.284, 0.4225], ["Ga", 0.5454, 0.5283, 0.4348], ["Ga", 0.7462, 0.7012, 0.4417], ["Sb", 0.1096, 0.3718, 0.3839], ["Sb", 0.3649, 0.1294, 0.3904], ["Sb", 0.1247, 0.8845, 0.3969], ["Sb", 0.3855, 0.6233, 0.3888], ["Sb", 0.6281, 0.3782, 0.3884], ["Sb", 0.885, 0.1208, 0.3877], ["Sb", 0.6418, 0.8676, 0.3887], ["Sb", 0.8759, 0.616, 0.3909], ["Ga", 0.9951, 0.2457, 0.3415], ["Ga", 0.2448, 0.9964, 0.3466], ["Ga", 0.0078, 0.7555, 0.3488], ["Ga", 0.2505, 0.5003, 0.3453], ["Ga", 0.4978, 0.2485, 0.3459], ["Ga", 0.7502, 0.0008, 0.3443], ["Ga", 0.5056, 0.7524, 0.3447], ["Ga", 0.7513, 0.5006, 0.3443], ["Sb", 0.125, 0.125, 0.3011], ["Sb", 0.375, 0.375, 0.3011], ["Sb", 0.125, 0.625, 0.3011], ["Sb", 0.375, 0.875, 0.3011], ["Sb", 0.625, 0.125, 0.3011], ["Sb", 0.875, 0.375, 0.3011], ["Sb", 0.625, 0.625, 0.3011], ["Sb", 0.875, 0.875, 0.3011], ["Ga", 0.0, 0.0, 0.2581], ["Ga", 0.25, 0.25, 0.2581], ["Ga", 0.0, 0.5, 0.2581], ["Ga", 0.25, 0.75, 0.2581], ["Ga", 0.5, 0.0, 0.2581], ["Ga", 0.75, 0.25, 0.2581], ["Ga", 0.5, 0.5, 0.2581], ["Ga", 0.75, 0.75, 0.2581], ["Sb", 0.125, 0.375, 0.2151], ["Sb", 0.375, 0.125, 0.2151], ["Sb", 0.125, 0.875, 0.2151], ["Sb", 0.375, 0.625, 0.2151], ["Sb", 0.625, 0.375, 0.2151], ["Sb", 0.875, 0.125, 0.2151], ["Sb", 0.625, 0.875, 0.2151], ["Sb", 0.875, 0.625, 0.2151], ["Ga", 0.0, 0.25, 0.1721], ["Ga", 0.25, 0.0, 0.1721], ["Ga", 0.0, 0.75, 0.1721], ["Ga", 0.25, 0.5, 0.1721], ["Ga", 0.5, 0.25, 0.1721], ["Ga", 0.75, 0.0, 0.1721], ["Ga", 0.5, 0.75, 0.1721], ["Ga", 0.75, 0.5, 0.1721], ["Sb", 0.125, 0.125, 0.1291], ["Sb", 0.375, 0.375, 0.1291], ["Sb", 0.125, 0.625, 0.1291], ["Sb", 0.375, 0.875, 0.1291], ["Sb", 0.625, 0.125, 0.1291], ["Sb", 0.875, 0.375, 0.1291], ["Sb", 0.625, 0.625, 0.1291], ["Sb", 0.875, 0.875, 0.1291], ["Ga", 0.9992, 0.0023, 0.0853], ["Ga", 0.2532, 0.244, 0.0849], ["Ga", 0.0, 0.5, 0.0852], ["Ga", 0.2539, 0.7456, 0.0844], ["Ga", 0.5004, 0.0003, 0.0879], ["Ga", 0.75, 0.2489, 0.0865], ["Ga", 0.4988, 0.5024, 0.084], ["Ga", 0.7501, 0.7485, 0.0839], ["Sb", 0.1127, 0.3605, 0.0413], ["Sb", 0.3943, 0.1302, 0.0429], ["Sb", 0.1305, 0.8796, 0.044], ["Sb", 0.3808, 0.6286, 0.0362], ["Sb", 0.631, 0.3763, 0.0435], ["Sb", 0.8628, 0.1195, 0.041], ["Sb", 0.6159, 0.8804, 0.0415], ["Sb", 0.8803, 0.6271, 0.0397], ["Ga", 0.9474, 0.2734, 0.9977], ["Ga", 0.2821, 0.9839, 0.0049], ["Ga", 0.0147, 0.7562, 0.9987], ["Ga", 0.2452, 0.4814, 0.0019], ["Ga", 0.5404, 0.2388, 0.9956], ["Ga", 0.7065, 0.0276, 0.9965], ["Ga", 0.4821, 0.808, 0.9877], ["Ga", 0.7574, 0.4906, 0.9975], ["O", 0.8494, 0.9126, 0.8149], ["Nd", 0.4308, 0.1293, 0.7455], ["Mg", 0.5982, 0.5719, 0.7821], ["O", 0.7356, 0.5223, 0.5339], ["Mg", 0.7636, 0.2987, 0.5879], ["O", 0.096, 0.6777, 0.9645], ["O", 0.4223, 0.3632, 0.8529], ["Mg", 0.4842, 0.0253, 0.501], ["Mg", 0.4572, 0.9386, 0.8259], ["O", 0.8931, 0.4271, 0.718], ["O", 0.1808, 0.9904, 0.6656], ["Mg", 0.127, 0.0416, 0.7174], ["Nd", 0.493, 0.4464, 0.6297], ["Nd", 0.9374, 0.0858, 0.5405], ["O", 0.8303, 0.767, 0.4793], ["N", 0.6139, 0.6478, 0.4591], ["O", 0.1002, 0.5439, 0.5594], ["O", 0.0739, 0.779, 0.8235], ["O", 0.5395, 0.8385, 0.6851], ["Mg", 0.8903, 0.9485, 0.6989], ["Nd", 0.0158, 0.4919, 0.9415], ["O", 0.8606, 0.3876, 0.9755], ["Nd", 0.7144, 0.7826, 0.6663], ["O", 0.4882, 0.9612, 0.6043], ["O", 0.6691, 0.5608, 0.9637], ["O", 0.8403, 0.6184, 0.6579], ["Mg", 0.7543, 0.0989, 0.7307], ["Mg", 0.5403, 0.4616, 0.9405], ["Nd", 0.0227, 0.5595, 0.6214], ["O", 0.3168, 0.5475, 0.6126], ["Nd", 0.9078, 0.0025, 0.9295], ["Nd", 0.5981, 0.8733, 0.5632], ["O", 0.4349, 0.5451, 0.7745], ["O", 0.38, 0.5635, 0.696], ["O", 0.0496, 0.2522, 0.5428], ["Mg", 0.0172, 0.5343, 0.723], ["O", 0.4796, 0.4334, 0.5611], ["Nd", 0.1785, 0.28, 0.763], ["O", 0.3469, 0.3642, 0.6666], ["Mg", 0.1302, 0.1649, 0.9454], ["O", 0.9355, 0.8296, 0.9634], ["O", 0.6408, 0.4364, 0.7557], ["O", 0.7084, 0.7406, 0.8863], ["Nd", 0.7238, 0.1033, 0.8319], ["O", 0.5512, 0.0454, 0.8522], ["O", 0.1227, 0.4691, 0.7616], ["Nd", 0.6173, 0.1894, 0.6638], ["O", 0.2625, 0.1143, 0.5977], ["O", 0.4239, 0.5652, 0.9177], ["Mg", 0.6939, 0.1152, 0.5504], ["Mg", 0.9783, 0.8378, 0.4821], ["N", 0.8066, 0.1531, 0.6793], ["Nd", 0.5957, 0.0042, 0.9159], ["N", 0.0502, 0.972, 0.5689], ["N", 0.4716, 0.9568, 0.7696], ["Nd", 0.2506, 0.4279, 0.5697], ["O", 0.3471, 0.9925, 0.5266], ["O", 0.3573, 0.3208, 0.7663], ["Nd", 0.3956, 0.9422, 0.6584], ["Mg", 0.1182, 0.04, 0.6156], ["Mg", 0.7411, 0.3887, 0.5024], ["O", 0.2093, 0.22, 0.8237], ["Mg", 0.8248, 0.7999, 0.8553], ["O", 0.6983, 0.6576, 0.7433], ["Nd", 0.2813, 0.68, 0.9469], ["N", 0.7709, 0.1035, 0.8965], ["O", 0.8527, 0.6716, 0.8236], ["O", 0.6097, 0.5498, 0.8385], ["O", 0.3009, 0.9996, 0.8458], ["Nd", 0.9454, 0.2749, 0.681], ["O", 0.6109, 0.932, 0.4924], ["O", 0.1335, 0.3827, 0.6224], ["N", 0.2452, 0.2332, 0.9052], ["O", 0.752, 0.9053, 0.7243], ["N", 0.2444, 0.7708, 0.7668], ["N", 0.5984, 0.5962, 0.6495], ["Nd", 0.7922, 0.3433, 0.7822], ["Nd", 0.2449, 0.213, 0.6564], ["O", 0.4951, 0.7561, 0.5259], ["Nd", 0.4659, 0.4171, 0.725], ["Mg", 0.366, 0.4462, 0.8103], ["Nd", 0.9378, 0.5949, 0.5222], ["O", 0.3429, 0.8682, 0.9754], ["N", 0.8631, 0.9095, 0.6453], ["Mg", 0.5428, 0.2825, 0.5563], ["Mg", 0.1221, 0.8251, 0.5632], ["N", 0.923, 0.9926, 0.481], ["Nd", 0.2677, 0.6011, 0.7464], ["Mg", 0.3434, 0.8241, 0.5144], ["O", 0.4228, 0.0779, 0.9164], ["Mg", 0.5825, 0.3907, 0.8538], ["O", 0.2623, 0.7579, 0.5556], ["Mg", 0.0037, 0.9118, 0.8428], ["Mg", 0.5887, 0.9269, 0.7306], ["O", 0.77, 0.9624, 0.5466], ["N", 0.1114, 0.1722, 0.4665], ["O", 0.7069, 0.7652, 0.5976], ["Nd", 0.5325, 0.6804, 0.8819], ["Mg", 0.1962, 0.0591, 0.8085], ["O", 0.0872, 0.0529, 0.9077], ["Mg", 0.2759, 0.7023, 0.6066], ["O", 0.3355, 0.2674, 0.5361], ["Nd", 0.08, 0.2168, 0.8679], ["Nd", 0.8909, 0.8377, 0.5893], ["O", 0.9761, 0.2073, 0.9521], ["Nd", 0.7488, 0.2602, 0.9306], ["O", 0.2444, 0.082, 0.9679], ["O", 0.5353, 0.1141, 0.5449], ["Mg", 0.7712, 0.9229, 0.4916], ["O", 0.8102, 0.1466, 0.587], ["O", 0.2499, 0.7088, 0.4762], ["O", 0.6996, 0.2729, 0.5349], ["Mg", 0.3191, 0.9119, 0.7585], ["Nd", 0.2566, 0.7417, 0.8352], ["O", 0.1106, 0.2123, 0.7062], ["Mg", 0.5427, 0.7954, 0.4736], ["N", 0.9051, 0.6183, 0.9146], ["O", 0.4628, 0.318, 0.9598], ["O", 0.6015, 0.0915, 0.7197], ["Mg", 0.0165, 0.2975, 0.5958], ["O", 0.9016, 0.6474, 0.5811], ["Nd", 0.2583, 0.9689, 0.9094], ["Mg", 0.459, 0.6901, 0.6725], ["Mg", 0.0165, 0.7517, 0.9185], ["Mg", 0.1903, 0.6458, 0.5249], ["Nd", 0.7245, 0.5136, 0.7007], ["Mg", 0.0838, 0.8065, 0.7677], ["O", 0.739, 0.9336, 0.9568], ["Nd", 0.7649, 0.7327, 0.9467], ["O", 0.4311, 0.7995, 0.8521], ["Nd", 0.2125, 0.1349, 0.5301], ["Nd", 0.029, 0.572, 0.8126], ["Nd", 0.3821, 0.1761, 0.8597], ["O", 0.9944, 0.6662, 0.7553], ["O", 0.0977, 0.7436, 0.6133], ["O", 0.246, 0.5515, 0.8317], ["Mg", 0.4046, 0.0628, 0.5745], ["N", 0.4038, 0.8725, 0.4539], ["O", 0.5979, 0.363, 0.6824], ["N", 0.0495, 0.4852, 0.4787], ["O", 0.4066, 0.1309, 0.6793], ["N", 0.3138, 0.7729, 0.6563], ["O", 0.2936, 0.5121, 0.5124], ["O", 0.0783, 0.406, 0.8881], ["O", 0.2917, 0.3464, 0.4561], ["O", 0.6788, 0.2843, 0.8296], ["O", 0.8833, 0.3923, 0.6091], ["Nd", 0.7915, 0.5446, 0.8658], ["N", 0.6355, 0.1428, 0.97], ["Mg", 0.9378, 0.0293, 0.7819], ["O", 0.6504, 0.3985, 0.9042], ["O", 0.9346, 0.8639, 0.8885], ["Nd", 0.2684, 0.4265, 0.8941], ["Mg", 0.0264, 0.3152, 0.491], ["Nd", 0.7447, 0.5744, 0.6034], ["O", 0.8985, 0.4437, 0.8239], ["Mg", 0.3839, 0.3767, 0.4987], ["N", 0.2162, 0.4959, 0.9528], ["O", 0.0459, 0.7475, 0.5199], ["O", 0.2002, 0.7837, 0.9013], ["N", 0.0075, 0.9301, 0.738], ["Mg", 0.3586, 0.1947, 0.9468], ["Nd", 0.5496, 0.5713, 0.5237], ["O", 0.0445, 0.0543, 0.8238], ["O", 0.5194, 0.443, 0.4781], ["Nd", 0.8347, 0.7697, 0.7669], ["Nd", 0.1392, 0.7986, 0.6727], ["Mg", 0.2584, 0.5014, 0.6618], ["O", 0.5424, 0.7958, 0.9413], ["N", 0.2489, 0.0693, 0.755], ["O", 0.6098, 0.2958, 0.6071], ["Nd", 0.2206, 0.5195, 0.454], ["N", 0.8301, 0.1573, 0.7766], ["O", 0.1244, 0.5804, 0.6826], ["Mg", 0.8701, 0.0789, 0.6325], ["O", 0.019, 0.1656, 0.6286], ["N", 0.8626, 0.3553, 0.462]]}, "definitions": "The barrier for holes is the channel's valence edge less the insulator's, and that for electrons is the insulator's conduction edge less the channel's. By our own rule, the glass's valence edge passes over one filled level for every 20 anions, which in oxides usually puts it 0.2 to 0.7 eV under the highest, and with nitrogen can put it further. Its conduction edge passes over up to as many empty levels that are spread over fewer than ten atoms.", "run_times": ["r²SCAN and HSE06 on the channel's crystal in our DFT code (8 atoms): 64 s on 16 vCPUs (AMD EPYC).", "melt, quench and vibrations of the glass with PET-MAD, 6 runs (111 atoms): 1,107 to 4,014 s each on 4 vCPUs (AMD EPYC, Intel Xeon).", "r²SCAN relaxation of the glass in our DFT code, 6 runs (111 atoms): 157 to 807 s each on 16 vCPUs (AMD EPYC, Intel Xeon).", "levels of the glass in our DFT code, once with HSE06 and twice with dielectric-dependent PBE0, 6 runs (111 atoms): 294 to 798 s each on 16 vCPUs (AMD EPYC, Intel Xeon).", "melt and quench of the insulator on the channel with PET-MAD, 10 runs (265 atoms): 499 to 1,721 s each on 16 vCPUs (AMD EPYC, Intel Xeon).", "r²SCAN relaxation of the stack in our DFT code, 10 runs (265 atoms): 516 to 1,469 s each on 16 vCPUs (AMD EPYC, Intel Xeon)."]}